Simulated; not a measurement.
{"formula": "FrCuFeF6", "space_group": "P1", "property": "refractive index and optical absorption", "method": {"name": "r²SCAN+U by independent particles, moved to HSE06's gap, without excitons, local fields, phonons or spin–orbit coupling", "program": "dft", "known_error": "We have no test on magnets, and in our tests on 54 other crystals with direct gaps over 1.2 eV, it missed the refractive index measured below the gap by 3% on average."}, "notes": ["The onsets share the error of HSE06's gap. In our tests on 44 magnetic insulators of 3d metals, HSE06 missed the measured gap, mostly an edge of absorption, by 0.7 eV on average, and was usually too wide.", "The remaining notes are on the crystal's structure and ground state.", "The crystal's structure is within 0.1 Å of space group C2/m.", "Nearly all the compounds of Fr from which the hull is built are copies of like elements' compounds, so a missing competing phase is likelier than usual.", "r²SCAN+U can choose the wrong magnetic order, or give one to a crystal that really has none."], "caution": "Some of these results are doubtful; see the notes after them.", "values": {"refractive_index_at_long_wavelengths": 1.55, "electronic_permittivity": 2.4, "refractive_index_at_589_nm": 1.56, "refractive_index_at_589_nm_by_polarisation": {"at 14° from c": 1.54, "at 37° from b": 1.57, "at 3° from a": 1.59}, "birefringence_at_long_wavelengths": 0.05, "birefringence_at_589_nm": 0.057, "abbe_number": 45, "onset_of_direct_absorption_at_1_per_μm_eV": 3.86, "onset_above_band_gap_eV": 0.0, "onset_of_direct_absorption_at_10_per_μm_eV": 4.95, "direct_absorption_at_589_nm_per_μm": 0, "efficiency_of_an_ideal_solar_cell_0.5_μm_thick_by_direct_absorption_percent": 0.1}, "structure": {"cell": {"a": 7.148, "b": 7.25, "c": 7.523, "alpha": 118.26, "beta": 90.28, "gamma": 119.28}, "sites": [["Fr", "1a", 0, 0, 0], ["Fr", "1a", 0.238, 0.4783, 0.7317], ["Cu", "1a", 0.1205, 0.7409, 0.3661], ["Cu", "1a", 0.6189, 0.7411, 0.3662], ["Fe", "1a", 0.6198, 0.2409, 0.8661], ["Fe", "1a", 0.6203, 0.2418, 0.3664], ["F", "1a", 0.3047, 0.6134, 0.3028], ["F", "1a", 0.3071, 0.0042, 0.3076], ["F", "1a", 0.3074, 0.9933, 0.702], ["F", "1a", 0.5469, 0.481, 0.0239], ["F", "1a", 0.5494, 0.4857, 0.4256], ["F", "1a", 0.5624, 0.1246, 0.0662], ["F", "1a", 0.6773, 0.3577, 0.6665], ["F", "1a", 0.6901, 0.9965, 0.3073], ["F", "1a", 0.6927, 0.0007, 0.7076], ["F", "1a", 0.9305, 0.8598, 0.4238], ["F", "1a", 0.9321, 0.4882, 0.0295], ["F", "1a", 0.9345, 0.478, 0.4271]], "relaxed_in": "r²SCAN+U (U = 2.5 eV on Fe)", "starting_structure": "a guess, made by putting other elements into another crystal's structure, with its cell estimated from like compounds, by learned potentials and a fit to DFT's volumes"}, "ground_state": {"method": "r²SCAN+U", "program": "dft", "energy_above_hull_meV_per_atom": 0, "magnetic_order": "antiferromagnetic"}, "notes_on_the_results": {"notes": ["Every transition is moved up by 2.80 eV, which makes the least direct gap 3.86 eV, as in HSE06. That is also its band gap.", "The transition across r²SCAN+U's least direct gap is forbidden or nearly so: its Kane energy 2|p|²/m is under 0.01 eV. No transition at that point up to 3.0 eV higher has a mean Kane energy of 1 eV.", "Some polarisation reaches 1 per μm at 3.86 eV, but from 4.03 to 4.25 eV none does, and only at 4.56 eV do they all. The first polarisation lies at 25° from b and the last at 55° from c, 57° apart. In between, the strongest absorption falls back to 0.00 per μm, at 4.16 eV.", "Up to 11 eV, the mean ε₂, smoothed by 0.1 eV, has 5 peaks, of which the lowest in energy and the most prominent are 0.49 at 5.0 eV, 0.78 at 6.4 eV, 1.6 at 8.1 eV and 1.1 at 9.2 eV.", "The shift exceeds the gap that it corrects, so the strength of the absorption near the edge is uncertain. Where that absorption is strong, the index is uncertain too, even at long wavelengths. In a magnet one shift for all transitions is crude, and those within an ion's own shell, which colour many such crystals, are missing.", "A weaker band lies below the main absorption, and the onset at 1 per μm may be either's.", "The remaining notes are on the crystal's structure and ground state.", "The crystal's relaxation began in space group Imma with 18 atoms in the primitive cell, and didn't keep that symmetry.", "The crystal has moments on Cu, which has no U, and in our tests on such compounds the gap in r²SCAN+U was typically a third of HSE06's."]}, "run_times": {"this_property": ["HSE06 single point with band energies (36 atoms, 12 k-points, bands at 2 k-points, spin-polarised): 2.2 min on 32 vCPUs (Intel Xeon).", "r²SCAN+U single point with independent-particle optics, 2 runs (36 atoms, 75 k-points, spin-polarised): 8.7 min (1 k-point for the optics, 68 empty bands) and 2.4 h (137 empty bands, k·p interpolation between the k-points) on 16 vCPUs (Intel Xeon).", "Together these used 41 vCPU-hours."]}}